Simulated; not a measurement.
{"formula": "Cs3Sr2SnBr9", "space_group": "P-3m1", "property": "band gap", "method": {"name": "HSE06, without phonons or spin–orbit coupling, but for the values that name the coupling", "program": "dft"}, "notes": ["The change that spin–orbit coupling makes to the gap is from HSE06 made self-consistent with it."], "values": {"band_gap_eV": 4.11, "gap_type": "indirect", "valence_top_at": "H", "conduction_bottom_at": "A", "least_direct_gap_eV": 4.24, "least_direct_gap_at": "A", "band_gap_with_spin_orbit_eV": 4.0, "least_direct_gap_with_spin_orbit_eV": 4.13}, "structure": {"cell": {"a": 8.314, "c": 10.189}, "sites": [["Cs", "1a", 0, 0, 0], ["Cs", "2d", "1/3", "2/3", 0.338], ["Sr", "2d", "1/3", "2/3", 0.832], ["Sn", "1b", 0, 0, 0.5], ["Br", "3e", 0.5, 0, 0], ["Br", "6i", 0.1654, 0.8346, 0.6641]], "relaxed_in": "r²SCAN+rVV10", "starting_structure": "a calculated one from the Alexandria database"}, "ground_state": {"method": "r²SCAN+rVV10", "program": "dft", "energy_above_hull_meV_per_atom": 45, "band_gap_eV": 3.66, "band_gap_with_spin_orbit_eV": 3.55, "magnetic_order": "none"}, "notes_on_the_results": {"on_the_method": {"known_error": "In our tests on ten ionic halides to which it gave 4 to 6 eV, HSE06 was 1.1 to 2.6 eV narrower than the measured band gap."}}, "run_times": {"this_property": ["HSE06 single point with band energies, 2 runs (15 atoms): 35 s (18 k-points, bands at 3 k-points) and 38 s (9 k-points, bands at 2 k-points) on 16 vCPUs (Intel Xeon).", "HSE06+SOC single point with band energies (15 atoms, 9 k-points, bands at 2 k-points): 2.1 min on 32 vCPUs (Intel Xeon).", "Together these used 88 vCPU-minutes."]}}